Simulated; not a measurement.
{"property": "formation energy and charge levels of a defect in a 2D semiconductor or insulator", "host": "monolayer phosphorene (black phosphorus)", "formula": "P", "defect": "an adatom of S", "symbol": "S_ad", "series": ["Adatoms on monolayer phosphorene, with what is put in changing", "Monolayers with S as an adatom, with the host changing"], "method": "Plane-wave PAW DFT in our DFT code, on a free-standing monolayer that repeats only in its plane, with no symmetry and no vibrations. r²SCAN+rVV10 made 88 rough relaxations in a cell of 48 sites at one k-point, from different sites, remade bonds, random moves and net spins, and from the lowest neutral shapes among 120 relaxations in the learned potential PET-MAD and in another. r²SCAN+rVV10 relaxed the lowest few at each charge in the main cell of 144 sites at Γ, and HSE06, which has no dispersion here, relaxed the lowest few of those, and each charge's shape at the next. r²SCAN+rVV10 also tried HSE06's lowest. rev-vdW-DF2 relaxed only r²SCAN+rVV10's lowest, or failing that HSE06's. Each of these three functionals has its own lattice, which is held. Forces were brought under 0.025 eV/Å. The charges from −2 to +2 were tried. The screened hybrid is a single point on HSE06's structure. It is r²SCAN with a share of exact exchange that follows the sheet's calculated screening, from 7% at short range to 100% at long range. Spin–orbit coupling is only in the values that name it, which are single points with any moment along the normal. Each listed charge's lowest state in the main cell was tested by our DFT code's search for lower electronic states. A charged cell is corrected to a lone defect by our own form of the dielectric-slab correction (after Komsa and others, Phys. Rev. X 4, 031044), with r²SCAN+rVV10's static polarisabilities and the far atoms' potentials.", "lab_check_and_known_error": "This kind missed its lab check for levels, sites and ionisation energies, and passed it for the type of doping. The levels were measured by tunnelling in Mo and W dichalcogenides on substrates, while these sheets are free, and are themselves uncertain by 0.1 to 0.35 eV. With spin–orbit shifts added, HSE06's one-electron levels missed 21 measured depths by 0.30 eV on average (14% of the gap, against a mark of 10%), mostly by being shallower, and ordered 87% of clearly different pairs rightly. Its charge transition levels missed 12 by 0.29 eV (15%), the screened hybrid's by 0.27 (14%), and both ordered only 55% rightly. HSE06 had the measured type of doping in 24 of 26 cases, and the site, shape or spin in 10 of 14, some of them measured on thicker crystals, and two hosts' ionisation energies missed by 3% on average. Before doubtful measurements were set aside those were 25 of 29, 10 of 15 and, for three hosts, 6%. No formation energy was checked against a measurement. In r²SCAN+rVV10, and mostly in Mo and W dichalcogenides, a cell about twice as large moved formation energies and levels by 0.02 eV on average (under 1% of the mean energy or gap), though a shallow carrier's can move by 0.2. In that functional VASP repeated 49 formation energies to 0.02 eV on average (0.7% of their mean size), and 99 levels to under 0.01 eV (0.3% of the gap). In 59 cases from across this kind, a search with three times the starts found an HSE06 state that was over 0.1 eV lower (4% of a typical gap) at 10 of 195 charges, by up to 0.85 eV, though at none in a Mo or W dichalcogenide.", "definitions": "A defect counts as named while its guests stay near their sites and no other atom leaves its own by most of a bond. Other defects of the same atoms, such as swaps, weren't searched in full. Charge transition levels are thermodynamic, between the lowest shapes and spins found at each charge, and include the weakly screened energy of charging a sheet in vacuum. Of the band gaps, only the screened hybrid's and G₀W₀'s have that energy too, so a level just beyond another method's edge (a negative depth) can be inside a free sheet's gap. The screened hybrid's depths can be a few tenths of an eV too large, as its gap is mostly wider than G₀W₀'s and lacks spin–orbit coupling. A substrate or a dielectric would narrow the gap, and make donors and acceptors shallower. A carrier spreads over the cell if its mean weight on the outer half of the atoms is over 60% of that on all. A charge that is only such a carrier isn't counted, and a method that doesn't hold a charge has no value for its levels. A defect that is positive at mid-gap acts as a donor, and one that is negative as an acceptor, while a neutral one may still be a deep trap. There two charges are given where a level lies within 0.1 eV, and a neutral defect's spread carrier counts as given up. The screening length is 2π times the in-plane polarisability. One-electron levels are Kohn–Sham eigenvalues above that method's valence band, aligned by the far atoms with no charge correction. They're among the ten bands on either side of the last filled one, less those that spread over the cell. Without spin or spin–orbit coupling each holds two electrons. HSE06's solid reservoirs have r²SCAN+rVV10's cells, which are scaled to its own minimum unless they hold layers, chains or molecules. In a limit that is rich in one of the host's elements, the monolayer sets the other's, and no further compound is considered. A method in which the monolayer is unstable against its elements has no such limits. Heights count from the bent sheet, and nearest atoms are in Å from the defect's middle, with z along the normal. Moments are Hirshfeld's. A small v is a vacancy.", "notes": ["In r²SCAN+rVV10 the level to the charge +2 lies well inside the valence band, and isn't listed.", "At the charge +1, r²SCAN+rVV10 didn't hold a further hole at the defect.", "At the charge -1, r²SCAN+rVV10 didn't hold a further electron at the defect.", "At the charge -2, r²SCAN+rVV10 didn't hold a further electron at the defect."], "host_values": {"lattice_constants_Å": {"HSE06": [3.284, 4.583], "r²SCAN+rVV10": [3.288, 4.587], "rev-vdW-DF2": [3.309, 4.541]}, "bonds_in_HSE06_Å": {"P–P": [2.2, 2.23]}, "band_gap_eV": {"HSE06": 1.6, "screened hybrid": 2.15, "r²SCAN+rVV10": 1.03, "rev-vdW-DF2": 0.78, "r²SCAN+rVV10 with spin–orbit coupling": 1.03, "G₀W₀ from r²SCAN, on HSE06's structure": 2.18}, "valence_band_from_the_vacuum_eV": {"HSE06": -5.46, "screened hybrid": -5.76, "r²SCAN+rVV10": -5.2, "rev-vdW-DF2": -5.16, "r²SCAN+rVV10 with spin–orbit coupling": -5.2}, "static_screening_length_in_r²SCAN+rVV10_Å": 32.4}, "formation_energy_when_neutral_eV": {"from α-S": {"HSE06": 0.04, "r²SCAN+rVV10": -0.01, "rev-vdW-DF2": 0.04}}, "energy_released_as_the_free_neutral_atom_joins_the_sheet_eV": {"HSE06": 2.79, "r²SCAN+rVV10": 3.08, "rev-vdW-DF2": 3.11}, "charge_with_the_Fermi_level_at_mid_gap": {"HSE06": "0", "screened hybrid": "0", "r²SCAN+rVV10": "0", "rev-vdW-DF2": "0"}, "charges_stable_within_the_gap": {"HSE06": [0], "screened hybrid": [0]}, "charge_transition_levels": [], "agreement_of_the_methods": "HSE06, r²SCAN+rVV10 and rev-vdW-DF2 all put the formation energy from the elements within 0.15 eV of zero. HSE06, screened hybrid, r²SCAN+rVV10 and rev-vdW-DF2 agree on its charge at mid-gap.", "states": [{"charge": 0, "method": "HSE06", "net_spin_μB": 0, "structure": "One S lies 1.66 Å beyond the sheet's outer plane of atoms, in line with a site of P on the sheet's far side along the normal, with 1 P at 1.94 Å. The sheet bends by 0.3 Å across the cell.", "Bader_charges_e": ["S -0.86"], "one_electron_levels_in_the_gap_eV": {"HSE06": [], "r²SCAN+rVV10 with spin–orbit coupling": []}, "nearest_atoms": ["S 0.00 0.00 2.92", "P 0.00 0.98 1.25", "P 1.67 -2.42 1.30", "P -1.67 -2.42 1.30", "P 1.71 2.39 1.23", "P -1.71 2.39 1.23"]}], "lowest_neutral_shapes_of_the_search": [{"method": "r²SCAN+rVV10, roughly, in the small cell", "above_the_lowest_eV": 0.0, "net_spin_μB": 0, "structure": "One S lies 1.59 Å beyond the sheet's outer plane of atoms, in line with a site of P on the sheet's far side along the normal, with 1 P at 1.94 Å."}, {"method": "r²SCAN+rVV10, roughly, in the small cell", "above_the_lowest_eV": 0.68, "net_spin_μB": 0, "structure": "One P lies 0.97 Å outwards and 1.15 Å sideways from a site of P, with 1 S at 2.09 Å and 2 P at 2.22 Å. From it, that site's other neighbours are 1 P at 3.31 Å. One S lies 0.50 Å outwards and 0.90 Å sideways from a site of P, with 2 P at 2.09 and 2.14 Å. The sheet bends by 0.3 Å across the cell."}, {"method": "r²SCAN+rVV10, roughly, in the small cell", "above_the_lowest_eV": 0.95, "net_spin_μB": 0, "structure": "One S lies 1.46 Å beyond the sheet's outer plane of atoms, bridging two atoms, with 2 P at 2.08 Å. Of the host's atoms, these have drawn apart: P–P from 2.21 to 3.44 Å. The sheet bends by 0.1 Å across the cell."}], "run_times": ["r²SCAN+rVV10 single point in our DFT code (48 atoms): 12 s on 4 vCPUs (AMD EPYC).", "r²SCAN+rVV10 rough relaxations of the search, up to eight in turn, in our DFT code, 15 runs (49 atoms): 55 to 1,588 s each on 4 vCPUs (AMD EPYC, Intel Xeon).", "relaxations with a learned potential, and not DFT (49 atoms): 6 s on one shared H100.", "relaxations with the learned potential PET-MAD, and not DFT (49 atoms): 115 s on 16 vCPUs (AMD EPYC).", "r²SCAN+rVV10 single point in our DFT code, 3 runs (144 to 145 atoms): 32 to 65 s each on 16 vCPUs (AMD EPYC, Intel Xeon).", "r²SCAN+rVV10 relaxation in our DFT code, 10 runs (145 atoms): 162 to 587 s each on 16 vCPUs (AMD EPYC, Intel Xeon).", "HSE06 single point in our DFT code (144 atoms): 13 s on one H200.", "HSE06 relaxation in our DFT code (145 atoms): 14 s on one H100.", "HSE06 search for a lower electronic state in our DFT code (145 atoms): 35 s on one H100.", "r²SCAN+rVV10 search for a lower electronic state in our DFT code (145 atoms): 301 s on 16 vCPUs (Intel Xeon).", "screened hybrid single point in our DFT code (144 atoms): 35 s on one H200.", "screened hybrid single point with a search for a lower electronic state in our DFT code (145 atoms): 40 s on one H100.", "rev-vdW-DF2 single point in our DFT code (144 atoms): 20 s on 16 vCPUs (AMD EPYC).", "rev-vdW-DF2 relaxation with a search for a lower electronic state in our DFT code (145 atoms): 268 s on 16 vCPUs (Intel Xeon).", "r²SCAN+rVV10 spin–orbit single point in our DFT code (144 atoms): 10 s on one H100.", "r²SCAN+rVV10 spin–orbit single point with a search for a lower electronic state in our DFT code (145 atoms): 18 s on one H100."]}